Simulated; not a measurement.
{"formula": "WO3", "space_group": "Pbcm", "property": "relaxed structure and ground state", "method": {"name": "BLYP", "program": "dft", "in_general": "The crystal is relaxed with density functional theory in a plane-wave PAW code, using BLYP, a GGA functional, with spin. DFT starts from a learned potential's guess (PET-MAD or PET-OMat) where that lies near the starting structure, and from the starting structure too where the guess goes far. A few collinear magnetic orders are tried wherever a moment survives, and the relaxation keeps the starting symmetry unless such an order lowers it. All this is at 0 K, for perfectly ordered crystals, without zero-point energy, spin–orbit coupling, a Hubbard U or long-range dispersion forces."}, "structure": {"cell": {"a": 3.985, "b": 7.806, "c": 7.562}, "sites": [["W", "4d", 0.0598, 0.029, 0.25], ["O", "4a", 0, 0, 0], ["O", "4d", 0.0074, 0.2579, 0.25], ["O", "4d", 0.4953, 0.5126, 0.25]], "relaxed_in": "BLYP", "starting_structure": "a measured one from the Crystallography Open Database", "before_relaxation": {"space_group": "P2_1/c", "cell": {"a": 7.306, "b": 7.54, "c": 10.527, "beta": 133.06}, "sites": [["W", "4e", 0.0269, 0.0353, 0.2807], ["W", "4e", 0.4606, 0.5269, 0.7141], ["O", "4e", 0.0219, 0.2432, 0.7318], ["O", "4e", 0.2088, 0.016, 0.9944], ["O", "4e", 0.2219, 0.0383, 0.5046], ["O", "4e", 0.2813, 0.5364, 0.2839], ["O", "4e", 0.2919, 0.535, 0.7894], ["O", "4e", 0.4992, 0.7395, 0.2152]]}}, "values": {"volume_Å3_per_atom": 14.7, "density_g_per_cm3": 6.55, "formation_energy_eV_per_atom": -2.347, "band_gap_eV": 1.38, "least_direct_gap_eV": 1.38, "magnetic_order": "none"}, "measured": ["The calculation began from the structure of COD 2106382 (Loopstra and Rietveld, Acta Crystallographica B 25, 1420, 1969)."], "notes_on_the_results": {"notes": ["Relaxed WO₃: space group Pbcm, 16 atoms in the primitive cell, 14.70 Å³ per atom, 6.55 g/cm³", "The crystal began in space group P2_1/c with 32 atoms in the primitive cell, and ended within 0.03 Å of this higher symmetry.", "Neighbours: W has 6 O at 1.78 to 2.22 Å [WO₆ octahedron, uneven bonds, angles 79 to 101°]. O1 has 2 W at 1.92 Å (180° apart). O2 has 2 W at 1.80 and 2.13 Å (179° apart). O3 has 2 W at 1.78 and 2.22 Å (173° apart). The shortest W–W distance is 3.84 Å.", "The strongest bonds, judged by their lengths, form a three-dimensional network, which would be layers without the W–O bonds of 2.22 Å or more.", "DFT ends in this structure both from the starting structure and from a learned potential's guess.", "Formation energy: −2.347 eV per atom, from bcc W (space group Im-3m) and O₂ molecules.", "Magnetism: no moments survive from a start with parallel spins.", "Band gap (BLYP): 1.38 eV, direct, at Γ. The valence bands are as high at the zone-boundary point k = (0.5, 0, 0), to within 0.01 eV. Here k is in the reciprocal axes of the conventional cell."]}, "run_times": {"this_calculation": ["The learned potential PET-MAD, first guess at the structure, which DFT may not use (32 atoms): 19 s on 4 vCPUs (Intel Xeon).", "BLYP single point, 4 runs: from 12 s (16 atoms, 54 k-points, spin-polarised) to 20 s (32 atoms, 24 k-points, spin-polarised) on 4 vCPUs, summing to 64 s.", "BLYP relaxation, 3 runs (32 atoms): from 14 s (3×3×3 k-mesh, 7 steps) to 34 s (3×3×3 k-mesh, 13 steps) on 16 vCPUs, summing to 64 s.", "BLYP relaxation (16 atoms, 54 k-points, 2 steps): 7 s on 4 vCPUs (Intel Xeon).", "BLYP single point with band energies, 2 runs (16 atoms, 54 k-points): 8 s (bands at 15 k-points) and 11 s (bands at 69 k-points) on 4 vCPUs (Intel Xeon).", "Together these used 24 vCPU-minutes."]}}